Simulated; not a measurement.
{"material": "amorphous As₂₉Ge₂₈Te₂₃Se₂₀", "nominal_atomic_percent": {"As": 29.0, "Ge": 28.0, "Se": 20.0, "Te": 23.0}, "how_its_cells_were_made": "A learned potential (a NEP) cooled 6 melts of about 100 atoms (starting temperature 1200 K) at 0.7 K/ps, under 0.3 GPa, and another, PET-MAD, annealed them. VASP, in r²SCAN+rVV10 without spin, then relaxed each glass's atoms and volume at 0 K. The melts were cooled under a load, which was chosen to bring six trial glasses near their measured densities. So fast a quench leaves more disorder than a real glass has, and the composition may really crystallise or unmix.", "cell": "Number 2 of 6. One cell's values scatter about the glass's.", "atoms_in_the_cell": {"As": 30, "Ge": 29, "Se": 21, "Te": 24}, "structure": {"method": "A learned potential's quench, last relaxed in r²SCAN+rVV10 by our DFT code.", "cubic_cell_side_angstrom": 14.564, "positions_angstrom": {"As": [[11.39, 7.7, 2.97], [4.65, 12.56, 6.87], [6.41, 12.64, 5.05], [6.71, 3.52, 7.1], [4.96, 4.23, 3.55], [7.6, 2.61, 14.3], [2.69, 4.17, 8.85], [10.56, 6.88, 8.0], [10.87, 9.24, 8.7], [5.84, 1.65, 5.72], [9.99, 6.9, 13.56], [4.67, 11.62, 9.17], [6.87, 2.66, 3.72], [12.03, 9.34, 10.86], [9.85, 10.75, 4.48], [13.88, 1.72, 10.13], [10.08, 1.95, 11.39], [12.07, 1.83, 4.01], [13.54, 3.95, 7.23], [7.72, 14.51, 6.06], [3.21, 9.72, 8.39], [13.3, 12.49, 14.34], [6.91, 12.89, 13.93], [8.75, 3.71, 12.38], [3.24, 2.16, 1.55], [2.53, 6.41, 9.91], [3.7, 3.15, 13.85], [13.44, 5.97, 10.8], [13.75, 0.11, 0.92], [14.29, 8.33, 10.52]], "Ge": [[4.56, 0.77, 9.0], [0.45, 9.39, 1.05], [12.01, 11.62, 1.79], [11.44, 8.1, 0.52], [3.81, 10.35, 6.05], [2.26, 13.21, 2.44], [11.56, 3.07, 6.06], [10.45, 4.56, 13.93], [8.27, 0.32, 11.31], [3.53, 6.54, 12.18], [13.43, 14.25, 11.76], [14.4, 4.91, 5.15], [5.61, 10.06, 12.53], [12.36, 0.44, 8.72], [6.91, 10.56, 9.05], [11.75, 1.14, 13.02], [10.86, 5.29, 3.0], [14.4, 7.92, 8.03], [14.36, 0.93, 4.8], [3.46, 9.76, 2.93], [1.29, 0.43, 9.56], [2.73, 5.37, 6.61], [2.37, 13.6, 6.22], [5.79, 4.34, 14.38], [1.72, 7.75, 6.32], [8.0, 11.05, 6.18], [11.29, 7.06, 11.46], [0.42, 11.93, 6.97], [12.85, 6.06, 8.38]], "Se": [[14.28, 13.6, 3.04], [9.11, 14.56, 4.0], [9.6, 3.95, 1.54], [0.84, 11.31, 14.22], [3.21, 0.01, 4.18], [1.99, 3.95, 4.8], [7.12, 9.05, 7.18], [1.95, 10.71, 4.52], [9.55, 6.21, 10.03], [10.67, 10.26, 0.11], [14.49, 7.18, 4.7], [5.15, 12.4, 12.32], [13.6, 10.03, 2.81], [7.34, 9.3, 11.04], [5.12, 9.03, 4.5], [8.68, 11.99, 8.28], [11.64, 13.33, 10.2], [7.03, 0.2, 9.31], [2.39, 8.08, 1.7], [3.13, 0.8, 11.04], [2.5, 0.16, 0.47]], "Te": [[12.79, 9.8, 7.05], [8.94, 8.5, 3.53], [6.2, 1.01, 12.8], [6.07, 6.05, 12.41], [2.1, 1.4, 7.31], [10.23, 1.72, 7.78], [5.9, 5.98, 1.85], [12.97, 13.73, 6.44], [12.77, 3.53, 13.51], [13.21, 3.94, 2.94], [4.59, 7.54, 8.79], [2.1, 5.21, 13.94], [11.09, 0.13, 0.82], [8.49, 12.35, 2.85], [1.05, 12.37, 9.51], [9.03, 12.64, 12.4], [13.84, 7.45, 14.34], [5.66, 1.1, 1.98], [9.71, 4.76, 5.26], [5.19, 3.48, 9.29], [4.3, 11.6, 1.33], [3.19, 9.15, 12.33], [5.4, 5.52, 5.86], [6.71, 10.08, 0.34]]}}, "density": {"method": "The volume that VASP's r²SCAN+rVV10 gave after the learned potential's quench.", "known_error": "It was about 4% under the measured density in 32 chalcogenide glasses and films.", "g_per_cm3": 4.88}, "thermal_conductivity": {"method": "Calculated by the harmonic theory of Allen and Feldman, in r²SCAN+rVV10 without spin, by our plane-wave PAW DFT code. That relaxed the cell's atoms again at its volume, to 0.003 eV/Å, and found its force constants by perturbation theory, at 300 eV and Γ. They were interpolated to 4×4×4 wavevectors, with the long-ranged forces of the Born charges. A mode's diffusivity sums its couplings to the others by the heat flux, and we gave that sum's delta function a Gaussian's standard deviation of 0.38 meV, which is four spacings of the lower half of the modes. The modes have Bose–Einstein statistics, and the structure is frozen at every temperature. Anharmonicity, the long free paths of sound waves, any electrons' heat and a film's interfaces are left out.", "known_error": "It usually reads low, and it failed its check on changes. For about 35 chalcogenide glasses and films at room temperature, it gave a median of about 0.75 of the measured value, and 0.6 to 1.15 for eight in ten. Most bulk selenides read about 0.7, as did Ge₂Sb₂Te₅, the best-measured film, while one laboratory's films and two Te-rich glasses mostly read high. It followed the changes among bulk Ge–Ga–Se glasses, but among like tellurides it did worse than assuming none. Other temperatures are unchecked, and many such glasses soften or crystallise below 600 K.", "at_300_k_w_per_m_k": 0.136, "along_x_y_and_z_at_300_k_w_per_m_k": [0.115, 0.144, 0.15], "by_temperature_w_per_m_k": {"100 K": 0.124, "150 K": 0.131, "200 K": 0.134, "250 K": 0.135, "300 K": 0.136, "400 K": 0.137, "500 K": 0.137, "600 K": 0.138}}, "dielectric_response": {"method": "Perturbation theory in r²SCAN+rVV10 by our DFT code, on one shifted k-point, with the ions' part from the harmonic modes at Γ. One soft mode can dominate that part in a cell.", "known_error": "These weren't checked against measurements, and defect levels in a quenched cell's gap can inflate them. In 99 chalcogenide cells the electronic constant was a median 6% above that of a method in VASP, and the static one 9%. In this cell, the program warned that the k-points may be too few for this response.", "electronic_dielectric_constant": 11.7, "static_dielectric_constant": 17.3, "mean_born_charges_e": {"As": 0.13, "Ge": 1.9, "Se": -1.64, "Te": -1.02}}, "run_times": ["r²SCAN+rVV10 relaxation, perturbation theory with a field and Allen–Feldman sums in our DFT code (104 atoms): 982 s on 16 vCPUs (AMD EPYC)."]}